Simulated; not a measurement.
{"formula": "CrVMoO7", "space_group": "P-1", "property": "dielectric response", "method": {"name": "r²SCAN+U (U = 1 eV on Cr, 1 eV on V and 2.7 eV on Mo) finite displacements for the vibrations and the Born charges, by forces and Berry phases, and HSE06 perturbation theory for the electronic permittivity, at 0 K, in its magnetic order", "program": "dft", "known_error": "In our tests of this method on magnetic insulators in which HSE06 gave a value, most of them with a U, the electronic permittivity was typically 5% from the measured one (12 crystals, whose mean errors reached 10%), and the static one typically 7% (15, many measured at room temperature, whose mean errors reached 21%)."}, "notes": ["Perturbation theory here doesn't take r²SCAN with spin, so the electronic permittivity is HSE06's, on the same structure.", "The indices and the reflectance, at normal incidence, hold well below the gap and above the vibrations, and the polarisability is by Clausius and Mossotti's relation. A single permittivity is a mean over directions, and the single index and the reflectance follow from the mean electronic permittivity. The principal indices are listed lowest first, and the birefringence is their spread.", "Tensors have x along a and y in the plane of a and b, and a Born tensor is that of the atom at its site's listed position, with a row for each direction of the field. An element's sites are numbered in the structure's order.", "The listed frequencies are harmonic, at Γ and transverse, with each degenerate set given once. Stability away from Γ wasn't calculated.", "The remaining notes are on the crystal's structure and ground state.", "In our tests on oxides, the gap in r²SCAN with a U missed measured ones by 0.5 eV on average, and was about as often too wide as too narrow.", "r²SCAN+U can choose the wrong magnetic order, or give one to a crystal that really has none."], "values": {"static_permittivity": 7.99, "electronic_permittivity": 4.02, "ionic_permittivity": 3.97, "refractive_index": 2.0, "principal_refractive_indices": [1.933, 2.012, 2.065], "birefringence": 0.132, "reflectance_below_the_gap": 0.112, "electronic_polarisability_Å3_per_formula_unit": 16.7, "static_permittivity_tensor": [[8.38, -0.23, -0.25], [-0.23, 7.03, 0.27], [-0.25, 0.27, 8.56]], "electronic_permittivity_tensor": [[4.11, 0, -0.1], [0, 3.75, 0.08], [-0.1, 0.08, 4.19]], "born_charges_e": [{"site": "Cr", "mean": 4.34, "tensor": [[4.86, -0.15, -0.29], [-0.1, 4.13, -0.28], [-0.11, -0.16, 4.02]]}, {"site": "V", "mean": 4.5, "tensor": [[4.05, 0.07, 0.04], [0.37, 4.34, 0.8], [-0.2, 0.39, 5.1]]}, {"site": "Mo", "mean": 4.63, "tensor": [[4.8, -0.07, 0], [-0.37, 3.53, -0.14], [-0.1, 0.03, 5.56]]}, {"site": "O1", "mean": -1.94, "tensor": [[-3.12, -0.61, 1.78], [-0.25, -0.84, 0.28], [1.59, 0.44, -1.87]]}, {"site": "O2", "mean": -2.44, "tensor": [[-2.81, -0.98, -1.33], [-1.16, -2.88, -0.45], [-1.23, -0.31, -1.64]]}, {"site": "O3", "mean": -1.67, "tensor": [[-0.62, 0.09, -0.01], [0.26, -3.6, 0.54], [-0.01, 0.27, -0.79]]}, {"site": "O4", "mean": -1.06, "tensor": [[-0.71, 0.11, -0.07], [0.19, -1.88, 0.2], [-0.07, 0.29, -0.59]]}, {"site": "O5", "mean": -2.49, "tensor": [[-0.51, 0.16, 0.33], [0.13, -0.93, -0.88], [0.18, -0.88, -6.03]]}, {"site": "O6", "mean": -1.86, "tensor": [[-2.95, 0.74, 1.33], [0.64, -0.93, -0.36], [1.66, -0.46, -1.71]]}, {"site": "O7", "mean": -1.99, "tensor": [[-2.99, 0.62, -1.78], [0.29, -0.93, 0.3], [-1.7, 0.4, -2.05]]}], "infrared_active_frequencies_cm-1": [89, 100, 119, 132, 205, 220, 229, 276, 291, 304, 306, 318, 342, 352, 356, 371, 397, 413, 473, 513, 704, 798, 847, 901, 957, 960, 1002], "permittivity_that_each_adds": [0.19, 0.02, 0.01, 0.03, 0.01, 0.15, 0.06, 0.07, 0.04, 0.09, 0.2, 0.02, 0.12, 0.01, 0.06, 0.12, 0.26, 0.41, 0.05, 0.29, 0.69, 0.6, 0.23, 0.04, 0.13, 0.08, 0.0], "other_optical_frequencies_cm-1": [63, 73, 103, 114, 121, 150, 163, 190, 209, 215, 291, 300, 320, 332, 345, 349, 361, 366, 369, 407, 412, 467, 509, 743, 794, 846, 898, 947, 967, 1000], "highest_polar_longitudinal_frequency_cm-1": 1041}, "measured": ["Measured: highest zone-centre phonon 982 cm⁻¹ (powder, FT-Raman spectroscopy)."], "structure": {"cell": {"a": 5.523, "b": 6.608, "c": 7.867, "alpha": 83.85, "beta": 90.49, "gamma": 78.26}, "sites": [["Cr", "2i", 0.1733, 0.3124, 0.0951], ["V", "2i", 0.3112, 0.7605, 0.164], ["Mo", "2i", 0.2874, 0.7898, 0.6091], ["O", "2i", 0.0591, 0.6822, 0.7181], ["O", "2i", 0.108, 0.6235, 0.0745], ["O", "2i", 0.2062, 0.0123, 0.1119], ["O", "2i", 0.2091, 0.0538, 0.5973], ["O", "2i", 0.3366, 0.7034, 0.3926], ["O", "2i", 0.4105, 0.3092, 0.9149], ["O", "2i", 0.437, 0.2911, 0.2649]], "relaxed_in": "r²SCAN+U (U = 1 eV on Cr, 1 eV on V and 2.7 eV on Mo)", "starting_structure": "a measured one from the Crystallography Open Database"}, "ground_state": {"method": "r²SCAN+U", "program": "dft", "energy_above_hull_meV_per_atom": 5, "magnetic_order": "antiferromagnetic"}, "notes_on_the_results": {"notes": ["Of the 3.97 that the ions add to the mean permittivity, 0.69 comes from the vibration at 704 cm⁻¹ (kinetic energy 73% O and 25% V), 0.60 from that at 798 cm⁻¹ (78% O and 13% V) and 0.41 from that at 413 cm⁻¹ (52% O and 40% Cr). The lowest vibration that adds 0.1 or more is at 89 cm⁻¹ (75% O, 12% V and 10% Mo), and adds 0.19. The polar vibrations' mean frequency, weighted by what each adds and taken over inverse squares, is 287 cm⁻¹.", "The lowest optical vibration's kinetic energy is 47% O and 46% Mo, and the highest one's 94% O.", "The structure's symmetry forbids piezoelectricity.", "For comparison, the crystal was relaxed again and calculated wholly in PBEsol, with a U of 2.8 eV on Cr, 4.38 eV on Mo and 2.4 eV on V. Its volume there is 0.2% smaller. That gives a mean electronic permittivity of 4.79 and a static one of 8.67, with the lowest vibration at 60 cm⁻¹. That relaxation, and any run in PBEsol with phonons or Berry phases, count in this record's times, but not in its values."]}, "run_times": {"this_property": ["r²SCAN+U finite-difference Γ-point phonons with their ground state (40 atoms, 36 k-points, spin-polarised): 2.2 h on 16 vCPUs (AMD EPYC).", "r²SCAN+U single point with Berry-phase polarisation, 61 runs (40 atoms, 45 k-points, spin-polarised): 3.5 to 8.2 min each on 16 vCPUs, summing to 6.0 h.", "HSE06 single point (40 atoms, 12 k-points, spin-polarised): 93 s on 16 vCPUs (AMD EPYC).", "HSE06 DFPT permittivity and Born charges with their ground state (40 atoms, 12 k-points, spin-polarised): 46 min on 32 vCPUs (AMD EPYC).", "PBEsol+U single point, 2 runs (40 atoms, spin-polarised): 15 s (24 k-points) and 35 s (80 k-points) on 16 vCPUs (AMD EPYC).", "PBEsol+U relaxation (40 atoms, 24 k-points, spin-polarised, 6 steps): 24 s on 16 vCPUs (AMD EPYC).", "PBEsol+U single point with band energies, 3 runs (40 atoms, 80 k-points, spin-polarised): from 49 s (bands at 39 k-points) to 78 s (bands at 85 k-points) on 16 vCPUs (AMD EPYC), summing to 2.9 min.", "PBEsol+U DFPT Γ-point phonons, permittivity and Born charges with their ground state (40 atoms, 36 k-points, 4×4×4 k-mesh for the field's response in a reduced basis, spin-polarised): 2.2 h on 32 vCPUs (AMD EPYC).", "Together these used 226 vCPU-hours."]}}